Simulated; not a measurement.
{"formula": "Mg3In2Sn3", "space_group": "Immm", "property": "relaxed structure and formation energy", "method": {"name": "r²SCAN", "program": "dft", "known_error": "On alloys and other crystals with few anions or none in our tests, it missed measured formation enthalpies by 0.05 eV per atom and volumes by 1.5% on average. Its competing phases and elements may have used any of our builds. Put on one zero, their energies agreed within 0.13 meV per atom in nine of ten, but about one magnetic run in fifty ended in another state."}, "notes": ["The values with spin–orbit coupling rest on a further run, with no atom moved. All the others leave it out.", "The hull is built from a list of measured and predicted phases of these elements, in the same method. Most of those were relaxed by a learned potential and then loosely by DFT, which in a few left the potential's cell as it was.", "The states at the Fermi level are averaged over about 0.1 eV.", "A label such as Mg1 counts that element's sites, in the structure's order.", "The formation energy is relative to hcp Mg, tetragonal In and grey Sn.", "Our list of phases has no other structure of this formula, so none was compared.", "r²SCAN puts grey tin, the reference for Sn, about 0.1 eV per atom too far below white tin, the metal (against the real difference in Mehl et al., arXiv:2010.07168). So a metal's formation energy can be about 0.1 eV too high for each Sn atom, as our fit to measured intermetallics also finds, with a wide scatter. That changes its energy above the hull only where elemental Sn is a competing phase."], "values": {"formation_energy_eV_per_atom": -0.051, "energy_above_hull_meV_per_atom": 96, "cohesive_energy_eV_per_atom": 2.51, "band_gap_eV": 0.0, "states_at_fermi_level_per_eV_per_atom": 0.39, "unenhanced_sommerfeld_coefficient_mJ_per_K2_per_mol_of_atoms": 0.91, "density_g_per_cm3": 5.68, "volume_Å3_per_atom": 24.08, "magnetic_order": "none", "formation_energy_with_spin_orbit_eV_per_atom": -0.05, "band_gap_with_spin_orbit_eV": 0.0, "states_at_fermi_level_with_spin_orbit_per_eV_per_atom": 0.38, "dimensions_of_bonding": 3, "is_polar": false, "nearest_neighbours_Å": {"In–In": 3.1, "Mg–Sn": 3.1}, "neighbours": {"Mg1": "8 Sn (4 at 3.10 and 4 at 3.23 Å) and 4 Mg at 3.35 Å", "Mg2": "6 Sn (4 at 3.10 and 2 at 3.34 Å), 4 In (2 at 3.25 and 2 at 3.39 Å) and 2 Mg at 3.35 Å", "In": "4 In at 3.10 Å, 4 Mg (2 at 3.25 and 2 at 3.39 Å) and 4 Sn (2 at 3.37 and 2 at 3.50 Å) [cuboctahedron]", "Sn1": "8 Mg (4 at 3.10 and 4 at 3.34 Å) and 4 Sn at 3.24 Å [cuboctahedron]", "Sn2": "6 Mg (4 at 3.10 and 2 at 3.23 Å), 2 Sn at 3.24 Å and 4 In (2 at 3.37 and 2 at 3.50 Å) [cuboctahedron]"}, "lowest_mixture_of_other_formulas": [{"formula": "Mg2Sn", "space_group": "Fm-3m", "share_of_atoms": 0.562, "formation_energy_eV_per_atom": -0.26, "structure_is_from": "the Materials Project"}, {"formula": "In", "share_of_atoms": 0.25}, {"formula": "Sn", "share_of_atoms": 0.188}], "energy_above_that_mixture_meV_per_atom": 96}, "structure": {"cell": {"a": 4.366, "b": 4.39, "c": 20.102}, "sites": [["Mg", "2a", 0, 0, 0], ["Mg", "4j", 0.5, 0, 0.3741], ["In", "4i", 0, 0, 0.2546], ["Sn", "2c", 0.5, 0.5, 0], ["Sn", "4j", 0.5, 0, 0.1184]], "relaxed_in": "r²SCAN", "before_relaxation": {"source": "a calculated one from the Alexandria database", "space_group": "Immm", "cell": {"a": 4.299, "b": 4.744, "c": 19.44}, "sites": [["Mg", "2a", 0, 0, 0], ["Mg", "4j", 0.5, 0, 0.3758], ["In", "4i", 0, 0, 0.2503], ["Sn", "2c", 0.5, 0.5, 0], ["Sn", "4j", 0.5, 0, 0.1205]]}}, "notes_on_the_results": {"notes": ["DFT reaches this structure both by itself and after a learned potential has taken the relaxation's first steps. No distortion of lower symmetry was looked for, except any that an order of spins or orbitals brings, so the crystal may be unstable against one.", "The relaxed crystal is itself among the listed phases, one from Alexandria.", "No moments survive from a start with parallel spins."]}, "run_times": {"relaxation_and_ground_state": ["The learned potential PET-MAD, first guess at the structure, which DFT may not use (8 atoms): 10 s on 4 vCPUs (AMD EPYC).", "r²SCAN single point, 5 runs (8 atoms): from 10 s (64 k-points, spin-polarised) to 20 s (480 k-points) on 4 vCPUs (AMD EPYC), summing to 66 s.", "r²SCAN relaxation, 3 runs (8 atoms): from 12 s (200 k-points, 9 steps) to 15 s (200 k-points, 7 steps) on 16 vCPUs (AMD EPYC), summing to 41 s.", "r²SCAN relaxation (8 atoms, 80 k-points, 7 steps): 15 s on 4 vCPUs (AMD EPYC).", "r²SCAN single point with band energies (8 atoms, 243 k-points, bands at 220 k-points): 10 s on 16 vCPUs (AMD EPYC).", "r²SCAN single point with density of states (8 atoms, 147 k-points, 1,176-point k-mesh for the density of states): 14 s on 16 vCPUs (AMD EPYC).", "r²SCAN+SOC single point with density of states (8 atoms, 147 k-points, 1,176-point k-mesh for the density of states): 23 s on 16 vCPUs (AMD EPYC).", "Together these used 30 vCPU-minutes."]}}